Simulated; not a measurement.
{"series": "the reactions of one O vacancy (at O125, a vacancy of O) in a stack of amorphous HfO₂ on amorphous InGaZnO₄, by the reagent", "what_changes": "the reagent", "about": "These values are gathered from the members' own records, and the series may have further members that aren't given here. A pair of members is compared in the methods that have both. The methods disagree on it if two put it in opposite orders, each by more than any stated margin, and it's otherwise too close to tell if one is within that margin. Signs are counted likewise. A percentage is null where the mean size is within the margin. Agreement between methods doesn't show that they're right.", "quantities": [{"quantity": "the barrier from the start, in eV", "methods_and_checks": ["Plane-wave PAW DFT, with waves that fade out about a cutoff of 510 eV and end at 561, the one k-point (¼, ¼, ¼) and 0.01 eV of Gaussian smearing. A learned potential proposed each route, and r²SCAN and HSE06 each relaxed its ends and its elastic band, unless a member's note says otherwise. The other hybrids are single points on HSE06's path, and the other functionals on r²SCAN's. Each member has its own lowest route, so the partner atoms can differ, as well as what the series changes. A route has a start and an end. Each is this route's own local minimum, with the reactants or the products side by side, and their lowest form can lie well under it. Against 10 measured activation energies of H₂'s reaction with dangling bonds and of the H's loss, with zero-point terms, HSE06 was 0.35 eV off on average (16% of their size). That missed our marks, but beat predicting no change between like cases. The others' mean misses were: HISS 0.36 eV (17%), r²SCAN 0.39 eV (18%). At the Si and Ge of a channel, its barriers counted from H₂ in the gas were on average 0.33 eV too low (21%), and its energies to free an H atom 0.48 eV too high (18%). Some of the measured barriers count from H₂ dissolved in the oxide, which could move that first error by 0.1 eV (6%) either way. Those are all in Si, SiGe, SiC or SiO₂, and no other material's, passivant's or step's energy was checked."], "members": [{"member": "H that leaves", "note": "The step is H in the O vacancy → the vacancy + H on a nearby anion, in a cell of charge +1. In r²SCAN the program warned that an end may lie above its minimum, which would make the barrier from it too low. In r²SCAN another route's end, with the products placed otherwise, lies 0.83 eV under this one's, so the barrier from there is that much higher. The two paths differ in whether O106–Hf162 and Zn43–O181 change, so some of the functionals' spread may come from that.", "HSE06": 1.28, "HISS": 1.43, "r²SCAN": 1.28}, {"member": "a proton that strips its H", "note": "The step is H in the O vacancy + H on a nearby anion → the vacancy + H₂, in a cell of charge +2. In r²SCAN another route's start, with the reactants placed otherwise, lies 0.10 eV under this one's, so the barrier from there is that much higher.", "HSE06": 0.73, "HISS": 0.78, "r²SCAN": 0.66}], "agreement": {"margin": 0.05, "all methods": {"on_each_member's_sign": {"agree": 2, "disagree": 0}, "on_each_pair's_order": {"agree": 1, "disagree": 0}}, "HISS against HSE06": {"on_each_member's_sign": {"agree": 2, "disagree": 0}, "on_each_pair's_order": {"agree": 1, "disagree": 0}, "mean_difference": 0.1, "mean_absolute_difference_as_percent_of_the_mean_size": 10.0, "mean_absolute_difference_in_changes_between_members_as_percent_of_their_mean_size": 18.2}, "r²SCAN against HSE06": {"on_each_member's_sign": {"agree": 2, "disagree": 0}, "on_each_pair's_order": {"agree": 1, "disagree": 0}, "mean_difference": -0.035, "mean_absolute_difference_as_percent_of_the_mean_size": 3.5, "mean_absolute_difference_in_changes_between_members_as_percent_of_their_mean_size": 12.7}}}, {"quantity": "the reverse barrier, in eV", "methods_and_checks": [{"for": ["H that leaves", "a proton that strips its H"], "about": "Plane-wave PAW DFT, with waves that fade out about a cutoff of 510 eV and end at 561, the one k-point (¼, ¼, ¼) and 0.01 eV of Gaussian smearing. A learned potential proposed each route, and r²SCAN and HSE06 each relaxed its ends and its elastic band, unless a member's note says otherwise. The other hybrids are single points on HSE06's path, and the other functionals on r²SCAN's. Each member has its own lowest route, so the partner atoms can differ, as well as what the series changes. A route has a start and an end. Each is this route's own local minimum, with the reactants or the products side by side, and their lowest form can lie well under it. Against 10 measured activation energies of H₂'s reaction with dangling bonds and of the H's loss, with zero-point terms, HSE06 was 0.35 eV off on average (16% of their size). That missed our marks, but beat predicting no change between like cases. The others' mean misses were: HISS 0.36 eV (17%), r²SCAN 0.39 eV (18%). At the Si and Ge of a channel, its barriers counted from H₂ in the gas were on average 0.33 eV too low (21%), and its energies to free an H atom 0.48 eV too high (18%). Some of the measured barriers count from H₂ dissolved in the oxide, which could move that first error by 0.1 eV (6%) either way. Those are all in Si, SiGe, SiC or SiO₂, and no other material's, passivant's or step's energy was checked."}, {"for": ["H₂"], "about": "Plane-wave PAW DFT, with waves that fade out about a cutoff of 510 eV and end at 561, the one k-point (¼, ¼, ¼) and 0.01 eV of Gaussian smearing. A learned potential proposed each route, and r²SCAN and HSE06 each relaxed its ends and its elastic band, unless a member's note says otherwise. The other hybrids are single points on HSE06's path, and the other functionals on r²SCAN's. Each member has its own lowest route, so the partner atoms can differ, as well as what the series changes. A route has a start and an end. Each is this route's own local minimum, with the reactants or the products side by side, and their lowest form can lie well under it. A site alone was relaxed once from the clean stack's structure, with no search for lower forms. Against 10 measured activation energies of H₂'s reaction with dangling bonds and of the H's loss, with zero-point terms, HSE06 was 0.35 eV off on average (16% of their size). That missed our marks, but beat predicting no change between like cases. The others' mean misses were: HISS 0.36 eV (17%), r²SCAN 0.39 eV (18%). At the Si and Ge of a channel, its barriers counted from H₂ in the gas were on average 0.33 eV too low (21%), and its energies to free an H atom 0.48 eV too high (18%). Some of the measured barriers count from H₂ dissolved in the oxide, which could move that first error by 0.1 eV (6%) either way. Those are all in Si, SiGe, SiC or SiO₂, and no other material's, passivant's or step's energy was checked."}], "members": [{"member": "H that leaves", "note": "The step is H in the O vacancy → the vacancy + H on a nearby anion, in a cell of charge +1. In r²SCAN the program warned that an end may lie above its minimum, which would make the barrier from it too low. In r²SCAN another route's end, with the products placed otherwise, lies 0.83 eV under this one's, so the barrier from there is that much higher. The two paths differ in whether O106–Hf162 and Zn43–O181 change, so some of the functionals' spread may come from that.", "HSE06": 0.4, "HISS": 0.42, "r²SCAN": 0.27}, {"member": "H₂", "note": "The step is the O vacancy + H₂ → 2 H on its cations. The two paths differ in whether Zn53–O99 changes, so some of the functionals' spread may come from that.", "r²SCAN": 0.41, "r²SCAN+rVV10": 0.39, "RPBE": 0.19}, {"member": "a proton that strips its H", "note": "The step is H in the O vacancy + H on a nearby anion → the vacancy + H₂, in a cell of charge +2. In r²SCAN another route's start, with the reactants placed otherwise, lies 0.10 eV under this one's, so the barrier from there is that much higher.", "HSE06": 0.13, "HISS": 0.14, "r²SCAN": 0.14}], "agreement": {"margin": 0.05, "all methods": {"on_each_member's_sign": {"agree": 3, "disagree": 0}, "on_each_pair's_order": {"agree": 1, "disagree": 0}}, "HSE06 against r²SCAN": {"on_each_member's_sign": {"agree": 2, "disagree": 0}, "on_each_pair's_order": {"agree": 1, "disagree": 0}, "mean_difference": 0.06, "mean_absolute_difference_as_percent_of_the_mean_size": 34.1, "mean_absolute_difference_in_changes_between_members_as_percent_of_their_mean_size": 107.7}, "HISS against r²SCAN": {"on_each_member's_sign": {"agree": 2, "disagree": 0}, "on_each_pair's_order": {"agree": 1, "disagree": 0}, "mean_difference": 0.075, "mean_absolute_difference_as_percent_of_the_mean_size": 36.6, "mean_absolute_difference_in_changes_between_members_as_percent_of_their_mean_size": 115.4}}}, {"quantity": "the reaction energy, in eV", "methods_and_checks": ["Plane-wave PAW DFT, with waves that fade out about a cutoff of 510 eV and end at 561, the one k-point (¼, ¼, ¼) and 0.01 eV of Gaussian smearing. A learned potential proposed each route, and r²SCAN and HSE06 each relaxed its ends and its elastic band, unless a member's note says otherwise. The other hybrids are single points on HSE06's path, and the other functionals on r²SCAN's. Each member has its own lowest route, so the partner atoms can differ, as well as what the series changes. A route has a start and an end. Each is this route's own local minimum, with the reactants or the products side by side, and their lowest form can lie well under it. Against 10 measured activation energies of H₂'s reaction with dangling bonds and of the H's loss, with zero-point terms, HSE06 was 0.35 eV off on average (16% of their size). That missed our marks, but beat predicting no change between like cases. The others' mean misses were: HISS 0.36 eV (17%), r²SCAN 0.39 eV (18%). At the Si and Ge of a channel, its barriers counted from H₂ in the gas were on average 0.33 eV too low (21%), and its energies to free an H atom 0.48 eV too high (18%). Some of the measured barriers count from H₂ dissolved in the oxide, which could move that first error by 0.1 eV (6%) either way. Those are all in Si, SiGe, SiC or SiO₂, and no other material's, passivant's or step's energy was checked."], "members": [{"member": "H that leaves", "note": "The step is H in the O vacancy → the vacancy + H on a nearby anion, in a cell of charge +1. In r²SCAN the program warned that an end may lie above its minimum, which would make the barrier from it too low. In r²SCAN another route's end, with the products placed otherwise, lies 0.83 eV under this one's, so the barrier from there is that much higher. The two paths differ in whether O106–Hf162 and Zn43–O181 change, so some of the functionals' spread may come from that.", "HSE06": 0.88, "HISS": 1.01, "r²SCAN": 1.0}, {"member": "a proton that strips its H", "note": "The step is H in the O vacancy + H on a nearby anion → the vacancy + H₂, in a cell of charge +2. In r²SCAN another route's start, with the reactants placed otherwise, lies 0.10 eV under this one's, so the barrier from there is that much higher.", "HSE06": 0.6, "HISS": 0.63, "r²SCAN": 0.52}], "agreement": {"margin": 0.05, "all methods": {"on_each_member's_sign": {"agree": 2, "disagree": 0}, "on_each_pair's_order": {"agree": 1, "disagree": 0}}, "HISS against HSE06": {"on_each_member's_sign": {"agree": 2, "disagree": 0}, "on_each_pair's_order": {"agree": 1, "disagree": 0}, "mean_difference": 0.08, "mean_absolute_difference_as_percent_of_the_mean_size": 10.8, "mean_absolute_difference_in_changes_between_members_as_percent_of_their_mean_size": 35.7}, "r²SCAN against HSE06": {"on_each_member's_sign": {"agree": 2, "disagree": 0}, "on_each_pair's_order": {"agree": 1, "disagree": 0}, "mean_difference": 0.02, "mean_absolute_difference_as_percent_of_the_mean_size": 13.5, "mean_absolute_difference_in_changes_between_members_as_percent_of_their_mean_size": 71.4}}}]}